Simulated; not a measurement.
{"formula": "Hf2Ru3Si4", "space_group": "C2/c", "property": "orbital make-up of the electronic states", "method": {"name": "r²SCAN, with Löwdin's projections of the states", "program": "our DFT code", "known_error": "In our tests on 61 crystals, our DFT code and VASP agreed within 0.05 eV on a centre and 1 point on a share nine times in ten, but another choice of orbitals often changes a share by 10 to 60% of itself, and typically moves a centre by 0.1 eV, or by 0.3 for an early metal's d and 0.7 for a metal's p."}, "notes": ["Our DFT code projects the states on free atoms' orbitals, made orthogonal by Löwdin's method, and our own script averages over energy, so counts and shares are approximate.", "A shell's centre is the mean energy of the middle 80% of its filled states, over all its element's atoms, and its marks are the means around their 10% and 90% points. Its count includes its share of the bonds, so a formally empty shell has one too.", "Energies are from the Fermi level, and states are counted down to −12 eV, or −17 for Hf 5d and Si 3p. A shell may have gaps between its marks, so its centre is a mean and needn't be a level. Weight in a distant band can pull a mark far out, and the centre too.", "Densities of states are of both spins, and are converged to about 5%, except beside narrow peaks and in dips. Those at the Fermi level are averaged over about 0.1 eV, so beside a steep edge they take in its tail.", "The rest of the states lies in shells that aren't named, such as most elements' outer s, or in no orbital, as between the atoms. Most metals' empty p shells aren't projected on, so their neighbours' counts and shares take in part of that weight.", "These states are calculated without spin–orbit coupling, which would split Hf 5d."], "structure": {"cell": {"a": 18.883, "b": 5.315, "c": 13.227, "beta": 127.57}, "sites": [["Hf", "8f", 0.0738, 0.1287, 0.1488], ["Hf", "8f", 0.1661, 0.3715, 0.8623], ["Ru", "8f", 0.0211, 0.388, 0.9157], ["Ru", "8f", 0.123, 0.143, 0.4328], ["Ru", "8f", 0.2379, 0.0873, 0.7198], ["Si", "4e", 0, 0.3725, 0.25], ["Si", "4e", 0, 0.8806, 0.25], ["Si", "8f", 0.1135, 0.3585, 0.6058], ["Si", "8f", 0.1706, 0.2443, 0.0646], ["Si", "8f", 0.2352, 0.1234, 0.3961]], "relaxed_in": "r²SCAN", "starting_structure": "a calculated one from the Materials Project"}, "values": {"filled_shells": {"Hf 5d": {"electrons_per_atom": 3.2, "centre_eV": -3.3, "lower_mark_eV": -7.9, "upper_mark_eV": -0.8}, "Ru 4d": {"electrons_per_atom": 7.5, "centre_eV": -3.42, "lower_mark_eV": -6.3, "upper_mark_eV": -1.3}, "Si 3p": {"electrons_per_atom": 2.7, "centre_eV": -4.72, "lower_mark_eV": -8.3, "upper_mark_eV": -1.9}}, "states_at_the_fermi_level_per_eV_per_atom": 0.34, "mean_states_per_eV_per_atom_in_ranges_from_the_fermi_level": {"−1.5 to 0 eV": 0.38, "−0.3 to 0 eV": 0.31, "0 to 0.3 eV": 0.44, "0 to 1.5 eV": 0.5}, "shares_at_the_fermi_level_percent": {"Ru 4d": 47, "Hf 5d": 32, "Si 3p": 14, "the rest": 7}, "states_at_the_fermi_level_per_eV_per_atom_of_its_element": {"Hf 5d": 0.5, "Ru 4d": 0.49, "Si 3p": 0.11}}, "ground_state": {"method": "r²SCAN", "program": "our DFT code", "energy_above_hull_meV_per_atom": 0, "magnetic_order": "none"}, "notes_on_the_results": {"notes": ["Within 1.5 eV of the Fermi level the density of states, per eV and atom and averaged over about 0.1 eV, is highest (0.63) at +0.45 eV. Within 1.5 eV of the Fermi level it is lowest (0.12) at −0.45 eV."]}, "run_times": {"this_property": ["Our DFT code, r²SCAN single point with density of states (36 atoms, 7×7×7 k-mesh, 13×13×13 k-mesh for the density of states): 14 min on 16 vCPUs (AMD EPYC)."]}}